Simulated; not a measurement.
{"step": "Hf–O + H₂ → Hf–H + H–O", "site": "one of the stack's own Hf–O bonds", "place": "0.9 Å into the amorphous HfO₂ from interface 1, amorphous InGaZn₄O₇ under amorphous HfO₂", "stack": "amorphous HfO₂ on amorphous InGaZn₄O₇", "series": ["the step X–Y + H₂ → X–H + H–Y (X and Y are the bond's own atoms), at the bonds of one interface in a stack of amorphous HfO₂ on amorphous InGaZn₄O₇, at interface 1, amorphous InGaZn₄O₇ under amorphous HfO₂"], "model": "The clean cell has 263 atoms and is 11.0 × 11.0 Å in the plane. It repeats 14 Å of amorphous InGaZn₄O₇ and 12 Å of amorphous HfO₂, with no vacuum. The periodic stack has 14 Å of amorphous InGaZn₄O₇ and 12 Å of amorphous HfO₂, with two abrupt interfaces and no hydrogen. Both glasses were melted and quenched together, with walls to keep their cations from mixing, on the learned potential NEP89, and then annealed on the learned potential PET-MAD, while a restraint kept the layers from polarising along the normal. This one was chosen from 10 that r²SCAN relaxed, by their energies, gaps, built-in fields and odd coordinations. r²SCAN aged it by keeping whichever of 560 local disturbances lowered it, and relaxed its atoms and its period at a fixed area. It is one model of many possible local structures.", "method": "Plane-wave PAW DFT in our DFT code, with waves that fade out about a cutoff of 510 eV and end at 561, the one k-point (¼, ¼, ¼) and 0.01 eV of Gaussian smearing. A model of springs sketched routes for this step, with its possible partners and the sides from which they meet. PET-MAD and another learned potential followed those, and proposed 2 routes. The meta-GGA r²SCAN took a single point at each one's top, and relaxed the ends of each, with all atoms free in a fixed lattice. It ran a climbing-image nudged elastic band of five inner images on 2 of them, and the one with about the lowest top is given, with a preference for the named bonds and for low ends. The values in the screened hybrid HSE06, the double range-separated hybrid HISS, r²SCAN+rVV10 and the GGA RPBE are single points on r²SCAN's structures. The periodic images of each stage's fitted dipole are removed by this study's own model of layered dielectrics. Every functional's start, top and end were solved with a search for lower electronic states. This is one step at one site of one model, and another mechanism can be lower. The energies have no vibrations, tunnelling or temperature.", "known_errors": "Against 10 measured activation energies of H₂'s reaction with dangling bonds and of the H's loss, with zero-point terms, HSE06 was 0.35 eV off on average (16% of their size). That missed our marks, but beat predicting no change between like cases. The others' mean misses were: HISS 0.36 eV (17%), r²SCAN 0.39 eV (18%). At the Si and Ge of a channel, its barriers counted from H₂ in the gas were on average 0.33 eV too low (21%), and its energies to free an H atom 0.48 eV too high (18%). Some of the measured barriers count from H₂ dissolved in the oxide, which could move that first error by 0.1 eV (6%) either way. Those are all in Si, SiGe, SiC or SiO₂, and no other material's, passivant's or step's energy was checked. In 162 cases drawn at random, a wider search from another seed found a top over 0.1 eV lower in r²SCAN for 11, by up to 1.05 eV (65% of its barrier). In 124 cases, VASP's r²SCAN barrier on the same structures differed by 0.01 eV on average (0.9%).", "notes": ["In r²SCAN the program warned that an end may lie above its minimum, which would make the barrier from it too low.", "In r²SCAN the path from the end has to climb at least 1.78 eV out of a well past the top, which is more than its barrier. So no rate is given that way.", "In r²SCAN the path passes a well of at least 1.78 eV, so it is more than one step, and only one of its tops was climbed.", "The hybrids' values are single points on r²SCAN's path.", "In HSE06, HISS, r²SCAN, r²SCAN+rVV10 and RPBE the top has an electron in the stack's own bands, or on atoms further from the site. Its energy then may depend on this thin cell, so no barrier or reaction energy uses it."], "conventions": "The reaction energy is the end's less the start's. Each is this route's own local minimum, with the reactants or the products side by side, and their lowest form can lie well under it. Atoms keep their numbers in the clean stack, but for added ones and the site's own H, which follow those, and z runs across the layers. Each near atom is given in one periodic image, so a bond may cross the cell's edge. An IAO charge is an atom's charge in our DFT code's intrinsic atomic orbitals.", "bonds_in_r²SCAN": {"broken": ["Zn24–O68", "Hf175–H265", "Hf182–O192", "H264–H265"], "formed": ["Zn24–O78", "Zn26–O136", "O131–H265", "Hf161–H264", "Hf162–H264", "Hf164–H264", "Hf168–O218"]}, "reaction_energy_eV": {"HSE06": -0.11, "HISS": 0.02, "r²SCAN": -0.02, "r²SCAN+rVV10": -0.04, "RPBE": -0.21}, "eV over the neutral site alone and H₂ in the gas": {"start": {"HSE06": 1.67, "HISS": 1.65, "r²SCAN": 1.58, "r²SCAN+rVV10": 1.46, "RPBE": 2.05}, "end": {"HSE06": 1.57, "HISS": 1.67, "r²SCAN": 1.56, "r²SCAN+rVV10": 1.42, "RPBE": 1.84}}, "agreement_of_the_functionals": {"all_give_the_reaction_energy_one_sign": false}, "paths": {"r²SCAN": {"note": "These energies are of the electronic state that the band followed. With the atoms unmoved, the search for lower states lowered the top by 0.33 eV. Only the start, top and end were searched.", "distance_along_it_angstrom": [0.0, 2.04, 4.07, 6.22, 8.47, 9.91, 11.4], "uncorrected_energy_eV": [0.0], "lengths_angstrom": {"Zn24–O68": [2.16, 2.18, 2.15, 2.12, 2.11, 2.16, 2.67], "Zn24–O78": [2.55, 2.57, 2.58, 2.49, 2.54, 2.5, 2.13], "Zn26–O136": [2.97, 3.02, 2.94, 2.98, 3.13, 2.72, 2.13], "O131–Hf162": [2.16, 2.18, 2.11, 2.35, 2.34, 2.26, 2.35], "O131–H265": [2.34, 2.42, 2.23, 0.97, 1.02, 1.54, 1.03], "Hf161–H264": [6.03, 5.06, 4.54, 4.23, 2.96, 2.63, 2.45], "Hf162–H264": [3.48, 3.19, 2.74, 2.72, 2.62, 2.08, 1.95], "Hf164–H264": [5.93, 5.33, 4.51, 4.12, 2.54, 2.24, 2.01], "Hf168–O218": [2.87, 2.92, 2.55, 2.37, 2.48, 2.47, 2.44], "Hf175–H265": [2.09, 2.04, 2.04, 2.74, 2.48, 2.41, 2.47], "Hf182–O192": [2.62, 2.57, 2.58, 2.57, 2.49, 2.75, 3.15], "H264–H265": [0.77, 1.49, 2.31, 1.9, 2.52, 2.73, 3.44]}}}, "hydrogen's_vibrations_in_r²SCAN": {"moving_atoms_with_all_others_held": ["H264", "H265"], "harmonic_modes_per_cm": {"start": [356, 710, 740, 1097, 1375, 3862], "top": ["1044i", 587, 941, 1089, 1109, 2801], "end": [958, 979, 1040, 1214, 1640, 2417]}, "zero_point_energy_to_add_eV": {"barrier": {"H": -0.1, "D": -0.071}, "reverse_barrier": {"H": -0.107, "D": -0.076}, "reaction_energy": {"H": 0.007, "D": 0.005}}}, "electrons_in_HSE06": {"gap of amorphous InGaZn₄O₇, eV": 2.47, "start": {"iao_charges": {"H264": 0.1, "H265": -0.04, "O131": -0.82, "Hf162": 1.47}}, "top": {"iao_charges": {"H264": 0.01, "H265": 0.36, "O131": -0.84, "Hf162": 1.41}, "hirshfeld_spins": {"O136": 0.28, "H264": 0.23, "Hf164": 0.1, "Hf162": 0.08}}, "end": {"iao_charges": {"H264": -0.27, "H265": 0.35, "O131": -0.76, "Hf162": 1.41}, "localised orbitals over the valence edge of amorphous InGaZn₄O₇": [{"eV": 0.76, "spin": "both", "filling": 1.0, "largest_shares": {"H264": 0.35, "O136": 0.11, "O77": 0.07, "O219": 0.07}}]}}, "ends_in_r²SCAN": {"start": [{"atom": "H264", "bonds_angstrom": {"H265": 0.767}}, {"atom": "H265", "bonds_angstrom": {"H264": 0.767, "Hf175": 2.09}, "bond_angles_degrees": [86.0]}, {"atom": "O131", "bonds_angstrom": {"Ga6": 1.844, "Hf162": 2.16, "Hf168": 2.178}, "bond_angles_degrees": [99.5, 115.8, 119.9]}, {"atom": "Hf162", "bonds_angstrom": {"O136": 1.995, "O254": 2.033, "O217": 2.046, "O256": 2.12, "O127": 2.147, "O131": 2.16}}], "end": [{"atom": "H264", "bonds_angstrom": {"Hf162": 1.955, "Hf164": 2.008, "Hf161": 2.447}, "bond_angles_degrees": [94.8, 96.6, 163.7]}, {"atom": "H265", "bonds_angstrom": {"O131": 1.028}}, {"atom": "O131", "bonds_angstrom": {"H265": 1.028, "Ga6": 1.927, "Hf168": 2.339, "Hf162": 2.346}, "bond_angles_degrees": [91.4, 95.7, 110.6, 111.6, 112.0, 127.7]}, {"atom": "Hf162", "bonds_angstrom": {"H264": 1.955, "O217": 2.044, "O254": 2.087, "O256": 2.088, "O136": 2.106, "O127": 2.209, "O131": 2.346}}]}, "near_atoms_in_r²SCAN_angstrom": {"start": {"H265": [-0.34, 1.79, -1.62], "O210": [1.11, -0.04, 0.05], "O131": [-1.73, 0.36, -0.39], "O136": [-0.54, -2.04, 1.03], "Hf175": [1.45, 1.79, -0.55], "Zn37": [1.25, -1.11, -1.87], "O127": [-0.59, -2.04, -1.68], "H264": [-0.52, 1.16, -1.22], "Hf162": [-2.1, -1.76, -0.18], "Hf182": [1.49, -1.7, 1.3], "O77": [-0.66, -0.02, 2.74], "O220": [1.37, 0.76, -2.69], "Hf168": [-2.08, 0.99, 1.66], "Ga6": [-2.61, 1.19, -1.78], "O236": [0.36, 3.51, -0.77], "O254": [-3.27, -0.68, 1.09], "O104": [-1.7, 0.55, -3.3], "O238": [-2.51, 2.72, 0.68], "Zn26": [-0.05, -3.89, -1.25], "Zn35": [0.05, 1.55, -3.82], "O233": [0.54, -2.63, 3.07], "O192": [0.83, -4.13, 0.58], "O256": [-2.36, -3.72, 0.59], "O201": [-2.57, 3.04, -1.98], "Hf164": [-1.45, -1.44, 4.03], "Hf161": [-0.69, -3.99, 1.91], "O217": [-3.67, -2.48, -1.28], "O142": [-4.32, 0.55, -1.87], "O218": [-3.34, -0.79, 3.52], "O84": [-0.33, 3.49, -3.8], "O219": [-2.04, -3.38, 3.38], "Zn24": [0.84, 4.47, -2.5], "O68": [2.53, 3.58, -3.51], "O78": [-1.26, -5.35, -1.66]}, "top, those over 0.1 Å from the start": {"H265": [0.0, 0.0, 0.0], "O210": [0.97, 0.05, 0.26], "O131": [-1.45, 0.41, -0.3], "O136": [-0.36, -2.12, 0.86], "Zn37": [1.24, -1.24, -2.0], "H264": [-1.38, -1.54, 1.78], "Hf182": [1.63, -1.74, 1.42], "O77": [-0.56, 0.0, 2.76], "O220": [1.24, 0.77, -2.47], "Hf168": [-2.13, 0.96, 1.78], "Ga6": [-2.48, 1.21, -1.65], "O236": [0.23, 3.32, -0.92], "O254": [-3.43, -0.46, 0.86], "O192": [0.87, -4.26, 0.61], "O142": [-4.21, 0.57, -1.75], "O218": [-3.25, -0.59, 3.34]}, "end, those over 0.1 Å from the start": {"H265": [-0.4, 0.2, -0.32], "O131": [-1.41, 0.4, -0.3], "O136": [-0.16, -2.45, 0.57], "Zn37": [1.18, -1.2, -1.91], "O127": [-0.73, -1.95, -1.71], "H264": [-1.86, -1.93, 1.95], "Hf162": [-2.1, -1.82, 0.02], "Hf182": [1.61, -1.67, 1.33], "O77": [-0.54, -0.06, 2.6], "O220": [1.31, 0.8, -2.57], "Hf168": [-2.15, 1.0, 1.84], "Ga6": [-2.47, 1.25, -1.67], "O236": [0.14, 3.24, -0.88], "O254": [-3.38, -0.4, 0.85], "O104": [-1.64, 0.65, -3.24], "O238": [-2.57, 2.63, 0.68], "Zn26": [-0.07, -3.78, -1.09], "Zn35": [0.08, 1.64, -3.76], "O233": [0.53, -2.58, 2.97], "O192": [0.92, -4.69, 0.73], "O256": [-2.31, -3.82, 0.58], "Hf164": [-1.47, -1.49, 3.88], "O217": [-3.63, -2.46, -1.18], "O142": [-4.17, 0.57, -1.75], "O218": [-3.27, -0.57, 3.33], "O219": [-1.9, -3.57, 3.51], "Zn24": [0.53, 4.62, -2.38], "O68": [2.63, 3.48, -3.57]}}, "other_routes_in_r²SCAN": ["Its top lies 0.71 eV under the given one's, and in it O210–H264 also breaks and H264–H265 doesn't change as named."], "run_times": ["r²SCAN relaxation in our DFT code (263 atoms): 108 s on 16 vCPUs (AMD EPYC).", "r²SCAN single point with a search for lower states in our DFT code, 4 runs (263 to 265 atoms): 173 to 516 s each on 32 vCPUs (AMD EPYC).", "sketches of the reaction's routes from a model of springs: 3 s on 2 vCPUs (AMD EPYC).", "searches for saddles and their ends with a learned potential, and not DFT (265 atoms): 82 s on one shared H100.", "r²SCAN single point in our DFT code, 2 runs (265 atoms): 66 to 139 s each on 16 vCPUs (AMD EPYC).", "r²SCAN relaxation of a reaction's end in our DFT code, 6 runs (265 atoms): 222 to 543 s each on 16 vCPUs (AMD EPYC).", "search of the reaction's routes with the learned potential PET-MAD (265 atoms): 1,219 s on 16 vCPUs (AMD EPYC).", "r²SCAN elastic band in our DFT code, 2 runs (265 atoms): 1,466 to 3,528 s each on 32 vCPUs (AMD EPYC).", "HSE06 single point with a search for lower states in our DFT code, 4 runs (263 to 265 atoms): 61 to 93 s each on one H200.", "HISS single point with a search for lower states in our DFT code, 4 runs (263 to 265 atoms): 78 to 120 s each on one H200.", "RPBE single point with a search for lower states in our DFT code, 4 runs (263 to 265 atoms): 115 to 363 s each on 32 vCPUs (AMD EPYC).", "r²SCAN+rVV10 single point with a search for lower states in our DFT code, 4 runs (263 to 265 atoms): 150 to 396 s each on 32 vCPUs (AMD EPYC).", "r²SCAN displacements of hydrogen in our DFT code, 3 runs (265 atoms): 627 to 676 s each on 16 vCPUs (AMD EPYC)."]}